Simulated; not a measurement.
{"formula": "NiHfF6", "space_group": "Fm-3m", "property": "band gap", "method": {"name": "HSE06, without phonons or spin–orbit coupling, but for the values that name the coupling", "program": "dft", "known_error": "In our tests on 44 magnetic insulators of 3d metals, HSE06 missed the measured gap, mostly an edge of absorption, by 0.7 eV on average, and was usually too wide."}, "notes": ["Whether the gap is direct is judged in the zone of the magnetic cell, which is twice as large as the crystal's primitive cell and folds its bands.", "Excitations within a partly filled d shell can absorb light far below this gap.", "That is with the moments along c, and is only an estimate, since a magnet's band edges may be other states in the two methods.", "The remaining notes are on the crystal's structure and ground state.", "r²SCAN+U can choose the wrong magnetic order, or give one to a crystal that really has none."], "values": {"band_gap_eV": 6.67, "gap_type": "indirect, but nearly direct", "least_direct_gap_eV": 6.68, "band_gap_with_spin_orbit_eV": 6.62, "sizes_of_the_largest_moments_within_atomic_spheres_μB": {"Ni": 1.78}}, "structure": {"cell": {"a": 7.986}, "sites": [["Ni", "4a", 0, 0, 0], ["Hf", "4b", 0.5, 0.5, 0.5], ["F", "24e", 0.2498, 0, 0]], "relaxed_in": "r²SCAN+U (U = 2.4 eV on Ni)", "starting_structure": "a calculated one from the Open Quantum Materials Database"}, "ground_state": {"method": "r²SCAN+U", "program": "dft", "energy_above_hull_meV_per_atom": 19, "band_gap_eV": 5.58, "band_gap_with_spin_orbit_eV": 5.53, "magnetic_order": "antiferromagnetic"}, "notes_on_the_results": {"notes": ["The gap with spin–orbit coupling is HSE06's, less the 0.05 eV that the coupling takes from the gap in r²SCAN+U on this structure."]}, "run_times": {"this_property": ["HSE06 single point with band energies (16 atoms, 25 k-points, bands at 5 k-points, spin-polarised): 30 s on 16 vCPUs (AMD EPYC)."]}}